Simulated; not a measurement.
{"formula": "HfNiSi", "space_group": "Pnma", "property": "vacancy", "of": {"defect": "Ni vacancy", "charge": 0}, "method": {"name": "r²SCAN supercell, relaxed in a fixed cell", "program": "dft", "known_error": "In 25 pure metals the vacancy's energy was 0.3 eV from the measured one on average and up to 1.1 eV off; no alloy or metallic compound was checked, and of magnetic compounds only two oxides, whose O vacancies were 0.3 and 0.9 eV too high."}, "notes": ["It is in a supercell of 48 atoms that repeats every 9.6 Å.", "In the compound the chemical potential of Ni is at most its element's, and wherever it is lower, the vacancy costs less by as much.", "The values leave out spin–orbit coupling."], "caution": "The crystal's structure or ground state is in some doubt; see the notes after the results.", "values": {"formation_energy_with_its_atom_put_in_its_element_eV": 2.37, "the_same_with_no_atom_moved_eV": 2.5, "element_as": "ferromagnetic fcc Ni (space group Fm-3m)", "change_of_net_moment_muB": 0.0}, "structure": {"cell": {"a": 6.393, "b": 3.771, "c": 7.18}, "sites": [["Hf", "4c", 0.0166, 0.25, 0.1856], ["Ni", "4c", 0.1399, 0.25, 0.5616], ["Si", "4c", 0.2725, 0.25, 0.8859]], "relaxed_in": "r²SCAN", "starting_structure": "a calculated one from the Materials Project"}, "ground_state": {"method": "r²SCAN", "program": "dft", "energy_above_hull_meV_per_atom": 0, "magnetic_order": "none"}, "notes_on_the_results": {"notes": ["Relaxing moves the nearest atoms: 4 Si by between 0.07 Å inwards and 0.06 Å outwards; 2 Ni by 0.05 Å outwards; 2 Hf by 0.06 Å inwards.", "A learned potential (PET-OMat) gave DFT its first guess, and found no other low minimum by pushing the atoms around this vacancy.", "The remaining notes are on the crystal's structure and ground state.", "Learned potentials relaxed some other structures of this formula and put them higher, and DFT didn't calculate them, so one may still be lower."]}, "run_times": {"this_property": ["The learned potential PET-OMat, relaxations of a supercell with a vacancy (47 atoms, 1 defect position): 20 s on 16 vCPUs (AMD EPYC).", "r²SCAN relaxation in a fixed cell, 2 runs (3×3×3 k-mesh): 2.9 min (48 atoms, 4 steps) and 4.9 min (47 atoms, 6 steps) on 4 vCPUs (Intel Xeon Platinum 8488C).", "r²SCAN single point, 4 runs: from 10 s (12 atoms, 108 k-points) to 3.9 min (47 atoms, 3×3×3 k-mesh, spin-polarised) on 4 vCPUs (Intel Xeon), summing to 7.3 min.", "r²SCAN single point (47 atoms, 3×3×3 k-mesh, spin-polarised): 5 s on one H100 GPU.", "r²SCAN single point (47 atoms, 6×6×6 k-mesh): 2.6 min on 16 vCPUs (Intel Xeon 6975P-C).", "Together these used 1.8 vCPU-hours and 5 s of an H100.", "Its runs, timed or not, include those on the perfect crystal, but not any shared ones behind its element's energy."]}}